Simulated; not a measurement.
{"formula": "InAs", "space_group": "F-43m", "property": "an insulator's gap, onset of absorption and refractive index, with and without spin–orbit coupling", "method": {"name": "an absorption spectrum with spin–orbit coupling, starting from the crystal as relaxed in r²SCAN+rVV10", "program": "dft", "settings": {"gap": "HSE06", "wavelength": 589, "thickness": 500}, "run_in": "r²SCAN with spin–orbit coupling", "in_general": "Direct transitions are summed as independent particles on r²SCAN's bands, with spin–orbit coupling and without it. Both spectra get the shift that would give the plain one the chosen gap. Excitons, local fields and phonons are left out. With HSE06's gap, it missed various papers' measurements by 0.4 eV on average, mostly too low, for 15 gaps of Tl, Pb and Bi compounds, and by +4% for eight indices. The DFT code gives the band edges and the shifted dielectric function. By standard formulas, our own scripts work out the absorption, the indices and a film's limiting efficiency under the ASTM G173 spectrum, from NREL."}, "notes": ["Optical spectrum by independent particles, in the DFT code with r²SCAN and spin–orbit coupling, on the structure that r²SCAN+rVV10 relaxed, without excitons, local fields or phonons. Each transition is smeared by 0.1 eV, which limits how well an onset is placed."], "caution": "Some of these results are doubtful; see the notes after them.", "values": {"band_gap_with_spin–orbit_coupling_in_eV": null, "excess_of_the_least_direct_gap_over_the_band_gap_with_spin–orbit_coupling_in_eV": null, "photon_energy_at_which_absorption_reaches_1_per_μm_with_spin–orbit_coupling_in_eV": null, "height_of_the_onset_of_absorption_above_the_band_gap_with_spin–orbit_coupling_in_eV": null, "spread_of_the_onset_of_absorption_between_polarisations_with_spin–orbit_coupling_in_eV": null, "absorption_coefficient_at_589_nm_with_spin–orbit_coupling_in_per_μm": null, "limiting_solar_efficiency_of_a_film_500_nm_thick_with_spin–orbit_coupling_in_%": null, "refractive_index_at_589_nm_with_spin–orbit_coupling": null, "refractive_index_at_589_nm_if_that_lies_below_the_direct_gap_with_spin–orbit_coupling": null, "long-wave_refractive_index_by_independent_particles_with_spin–orbit_coupling": null, "electronic_permittivity_by_independent_particles_with_spin–orbit_coupling": null, "birefringence_at_589_nm_with_spin–orbit_coupling": null, "birefringence_at_589_nm_if_that_lies_below_the_direct_gap_with_spin–orbit_coupling": null, "long-wave_birefringence_by_independent_particles_with_spin–orbit_coupling": null, "Abbe_number_with_spin–orbit_coupling": null}, "structure": {"cell": {"a": 6.083}, "sites": [["In", "4a", 0, 0, 0], ["As", "4c", 0.25, 0.25, 0.25]], "relaxed_in": "r²SCAN+rVV10", "starting_structure": "a measured one from the Crystallography Open Database"}, "notes_on_the_results": {"notes": ["Every transition is moved up by 0.28 eV, which without the coupling would make the least direct gap the same as in HSE06, 0.43 eV. The coupling narrows r²SCAN's least direct gap by 0.10 eV, to 0.05 eV, which the shift makes 0.32 eV. It narrows r²SCAN's band gap by 0.10 eV, and the same change turns HSE06's 0.43 eV into 0.32 eV.", "Averaged over polarisations, absorption reaches 1 per μm (10⁴ cm⁻¹) at 0.32 eV, which is at the band gap of 0.32 eV, and 10 per μm at 0.32 eV. At 589 nm (2.10 eV) it is 12 per μm.", "Up to 7 eV, the mean ε₂ has peaks of 12 at 2.7 eV, 25 at 4.6 eV and 9.9 at 6.1 eV.", "With the ions held, the mean permittivity is 23.27 in the static limit, for a long-wave index of 4.82. At 589 nm the refractive index is 3.85. That photon's energy lies above the direct gap, so the index there is the real part of a complex one, and can change fast with the wavelength. The index rises by 0.3111 from 656 to 486 nm, for an Abbe number of 9.2, which doesn't count, since the crystal absorbs at or near those wavelengths.", "Sunlight (AM1.5G) offers 68.6 mA/cm² above the band gap of 0.32 eV, of which a film 500 nm thick on a mirror, with no reflection at its front, absorbs 66.1. With only the radiative loss of a perfect absorber with that gap, the film's efficiency would be 5.8%.", "Without the coupling, by the same functional and shift, absorption would reach 1 per μm at 0.43 eV, which is at its band gap of 0.43 eV; at 589 nm the absorption would be 11 per μm and the index 3.85; the film's efficiency would be 10.5%.", "The shift exceeds the unshifted direct gap with the coupling, so the strength of the absorption near the edge is uncertain. With the coupling the unshifted direct gap is under 0.15 eV. In this sum one k-point at so narrow a gap stands for its whole cell of the mesh, or is missed, so the absorption near the edge and the permittivity can be out several times over.", "These values don't count as results."]}, "run_times": {"this_calculation": ["r²SCAN single point, 2 runs (2 atoms): 3 s (6×6×6 k-mesh) and 4 s (9×9×9 k-mesh) on 4 vCPUs (Intel Xeon).", "r²SCAN single point with band energies, 3 runs (2 atoms, 7×7×7 k-mesh): from 3 s (bands at 2 k-points) to 7 s (bands at 83 k-points) on 4 vCPUs (Intel Xeon), summing to 14 s.", "HSE06 single point with band energies, 2 runs (2 atoms, 7×7×7 k-mesh): 31 s (bands at 1 k-point) and 31 s (bands at 2 k-points) on 16 vCPUs (Intel Xeon).", "r²SCAN+SOC single point with band energies (2 atoms, 7×7×7 k-mesh, with a search for the band edges over many further k-points): 14 s on 4 vCPUs (Intel Xeon).", "r²SCAN+SOC ground state and band symmetries (2 atoms, 6×6×6 k-mesh): 3 s on 16 vCPUs (Intel Xeon).", "r²SCAN+SOC single point with independent-particle optics (2 atoms, 8×8×8 k-mesh, 40×40×40 k-mesh for the optics, 22 empty bands): 2.0 min on 16 vCPUs (AMD EPYC).", "r²SCAN single point with independent-particle optics, 2 runs (2 atoms, 8×8×8 k-mesh, 11 empty bands): 8 s and 1.8 min (40×40×40 k-mesh for the optics) on 4 vCPUs (Intel Xeon).", "Together these used 60 vCPU-minutes."]}}